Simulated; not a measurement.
{"formula": "K2ZrGe2O7", "space_group": "C2/c", "property": "large polarons", "method": {"name": "r²SCAN, by Fröhlich's model and Feynman's solution of it, from the band masses, the Born charges and the vibrations at Γ", "program": "dft", "known_error": "In our tests on six simple semiconductors and halides, the electrons' coupling lay within 20% of the value that follows from measurements in five (listed by Devreese, arXiv:cond-mat/0004497) and was half of it in CuCl (whose measured phonon we took from memory), and holes, edges of d or f bands and compounds of Pb, Bi or Po weren't tested."}, "notes": ["Masses are in electron masses, at the polar phonons' energy from each band edge, and α is the Fröhlich coupling. The model leaves out short-range forces, which can trap a carrier whatever its α.", "Here k is in the reciprocal vectors of the cell that is given.", "The remaining notes are on the crystal's structure and ground state.", "The gap in r²SCAN is typically 20 to 30% too narrow, by our tests."], "structure": {"cell": {"a": 9.992, "b": 5.56, "c": 12.964, "beta": 105.21}, "sites": [["K", "8f", 0.1502, 0.2088, 0.6795], ["Zr", "4c", 0.25, 0.25, 0], ["Ge", "8f", 0.0363, 0.2811, 0.3781], ["O", "4e", 0, 0.1391, 0.25], ["O", "8f", 0.1221, 0.4488, 0.8716], ["O", "8f", 0.1268, 0.3404, 0.1022], ["O", "8f", 0.1319, 0.0599, 0.4587]], "relaxed_in": "r²SCAN", "starting_structure": "a measured one from the Crystallography Open Database"}, "values": {"electron_frohlich_coupling": 2.63, "electron_polaron_binding_meV": 158, "electron_polaron_mass_m_e": 0.88, "hole_frohlich_coupling": 7.83, "hole_polaron_binding_meV": null, "hole_polaron_mass_m_e": null, "mean_longitudinal_polar_phonon_meV": 58}, "ground_state": {"method": "r²SCAN", "program": "dft", "energy_above_hull_meV_per_atom": 0, "magnetic_order": "none"}, "notes_on_the_results": {"notes": ["ε∞ is 3.21 and ε₀ is 12.1, and 1/ε∞ − 1/ε₀, as a mean over directions, is 0.228. The longitudinal polar modes that screen most lie between 20 and 110 meV. One mean stands for them only roughly.", "Electrons, at Γ: the conductivity mass is 0.52, and α uses ⟨√m⟩² = 0.51. Summed over the polar modes, α is 2.63, and with a mean phonon of 58 meV the length √(ħ/2mω) is 11.4 Å. The polaron is bound by 158 meV, and its mass is 0.88.", "Holes, at a point near k = (0, 0.13, 0): the conductivity mass is 4.9, and α uses ⟨√m⟩² = 4.5. Summed over the polar modes, α is 7.83, and with a mean phonon of 58 meV the length √(ħ/2mω) is 3.8 Å. The polaron is bound by 548 meV, and its mass is 170. With the band's anisotropy, the coupling adds to the polaron's mass, to first order, as α = 9.20 would in a round band. By direction and band, the masses run from about 2.0 to 9.9 or more, so one mass stands for them only roughly. The polaron's binding and mass count as no value, since so strongly coupled a carrier may well trap itself and hop, which a large polaron's model doesn't describe.", "Each band within 0.12 eV of an edge is calculated out to 0.4 Å⁻¹ from it, and interpolated smoothly between the calculated directions. The conductivity mass is from the carriers' mean squared speed in those bands, by Boltzmann's weights. Their kT is set to two fifths of the phonons' energy, so that a parabolic band's current would be carried at that energy.", "For the coupling and the range of masses, a band is taken as a parabola in each direction, which understates α and the polaron's mass where it flattens further out. Where it doesn't reach the phonons' energy, the parabola is fitted where it comes nearest to that, and is rough. In the coupling, a split-off band counts by its Boltzmann factor at 300 K, or is left out if it's over 0.04 eV away and flat in some direction. A polaron's mass is the conductivity mass times the factor that Feynman's whole solution gives for the ellipsoid that best fits its band."]}, "run_times": {"this_property": ["r²SCAN DFPT Γ-point phonons, permittivity and Born charges with their ground state (24 atoms, 32 k-points, further k-points of its own for the field's response): 41 s on 16 vCPUs (AMD EPYC).", "r²SCAN single point with band energies, 2 runs (24 atoms, 32 k-points): 21 s (bands at 197 k-points) and 23 s (bands at 105 k-points) on 16 vCPUs (AMD EPYC).", "Together these used 23 vCPU-minutes."]}}